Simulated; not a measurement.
{"formula": "C5H5CuN6O", "space_group": "P2_1/c", "property": "effective masses", "method": {"name": "r²SCAN+rVV10 without spin–orbit coupling or phonons, as the bare bands' conductivity masses, averaged over each edge's carriers at 300 K", "program": "The DFT code and BoltzTraP2 26.3.1"}, "notes": ["The layers lie in the ab plane.", "A carrier's mass is the harmonic mean over directions.", "The distance to the next band is the least at one k-point, among the states within 0.1 eV of the edge.", "Values are capped at 50 mₑ. A heavier mass is only rough, and the interpolation's noise can make it far too light.", "Coordinates of k are in the reciprocal axes of the conventional cell.", "The remaining notes are on the crystal's structure and ground state.", "r²SCAN makes azides too stable beside N₂. So an azide can seem stable though the real one would release energy by giving off N₂.", "r²SCAN+rVV10 puts Cu's and Ag's filled d levels too high, so such a compound's gap is typically 0.6 to 1.1 eV too narrow, and can close."], "caution": "Some of these results are doubtful; see the notes after them.", "values": {"electron_mass_mₑ": 2.8, "electron_masses_by_direction_mₑ": {"along a": 1.1, "along b": 8.0, "normal to the ab plane": "over 50"}, "electron_mass_within_layers_mₑ": 1.9, "electron_density_of_states_mass_mₑ": 4.2, "effective_density_of_conduction_states_at_300_K_per_cm3": 2.2e+20, "conduction_bottom_at": "zone-boundary point k = (0.5, 0.5, 0)", "distance_to_the_next_conduction_band_eV": 0.0, "hole_mass_mₑ": 3.1, "hole_masses_by_direction_mₑ": {"along a": 1.3, "along b": 5.0, "normal to the ab plane": "over 50"}, "hole_mass_within_layers_mₑ": 2.1, "hole_density_of_states_mass_mₑ": 4.2, "effective_density_of_valence_states_at_300_K_per_cm3": 2.2e+20, "valence_top_at": "zone-boundary point k = (0.5, 0, 0)", "distance_to_the_next_valence_band_eV": 0.0}, "structure": {"cell": {"a": 5.403, "b": 5.385, "c": 24.987, "beta": 98.64}, "sites": [["Cu", "4e", 0.0694, 0.1943, 0.2106], ["C", "4e", 0.0097, 0.7316, 0.6419], ["C", "4e", 0.0965, 0.1063, 0.3982], ["C", "4e", 0.3187, 0.5343, 0.3799], ["C", "4e", 0.3301, 0.5671, 0.5472], ["C", "4e", 0.4245, 0.1313, 0.9194], ["O", "4e", 0.2273, 0.1337, 0.0545], ["N", "4e", 0.0986, 0.0145, 0.849], ["N", "4e", 0.1887, 0.5773, 0.7666], ["N", "4e", 0.2353, 0.7355, 0.5109], ["N", "4e", 0.3137, 0.155, 0.4294], ["N", "4e", 0.3769, 0.1289, 0.7067], ["N", "4e", 0.4079, 0.609, 0.7795], ["H", "4e", -0.0004, 0.5644, 0.9054], ["H", "4e", 0.0663, 0.7021, 0.4872], ["H", "4e", 0.1846, 0.7235, 0.1672], ["H", "4e", 0.3281, 0.6048, 0.0063], ["H", "4e", 0.4118, 0.7077, 0.374]], "relaxed_in": "r²SCAN+rVV10", "starting_structure": "a measured one from the Crystallography Open Database"}, "ground_state": {"method": "r²SCAN+rVV10", "program": "dft", "energy_above_hull_meV_per_atom": 271, "magnetic_order": "none"}, "notes_on_the_results": {"notes": ["Electrons, whose edge lies at the zone-boundary point k = (0.5, 0.5, 0): 1.08 mₑ along a, 8.02 along b and 100 normal to the ab plane, with a harmonic mean of 2.83. Within the layers the mass runs from 1.08 mₑ along a to 8.02 along b, with a harmonic mean of 1.91. Their density-of-states mass, with all bands and valleys, is 4.23 mₑ. Two bands meet at the edge, to within 5 meV.", "Holes, whose edge lies at the zone-boundary point k = (0.5, 0, 0): 1.30 mₑ along a, 4.95 along b and 2400 normal to the ab plane, with a harmonic mean of 3.09. Within the layers the mass runs from 1.30 mₑ along a to 4.95 along b, with a harmonic mean of 2.06. Their density-of-states mass, with all bands and valleys, is 4.22 mₑ. Two bands meet at the edge, to within 5 meV.", "The gap of these bands, 0.41 eV, is well under HSE06's with spin–orbit coupling, 1.25, so their edges may be other states than the real ones, or have other shapes.", "The remaining notes are on the crystal's structure and ground state.", "Its volume ends 8% smaller than in the measured structure from which it began. The calculation leaves out thermal and zero-point expansion."], "on_the_method": {"known_error": "We have no test on bands as narrow as its holes', whose masses depend strongly on the functional, and whose real carriers often hop as small polarons."}}, "run_times": {"this_property": ["r²SCAN+rVV10 single point with band energies, 6 runs (72 atoms, 30 k-points): from 12 s (bands at 1 k-point) to 2.5 min (bands at 320 k-points) on 16 vCPUs (AMD EPYC), summing to 7.5 min.", "BoltzTraP2, band interpolation and Boltzmann transport (72 atoms, 8 bands, 364 irreducible k-points): 3 s on 4 vCPUs (AMD EPYC).", "Together these used 2.0 vCPU-hours."]}}